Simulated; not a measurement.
{"formula": "SrNiIn6", "space_group": "P4/mmm", "property": "electric field gradients and quadrupole couplings", "method": {"name": "r²SCAN", "program": "our DFT code", "known_error": "In our tests on 74 crystals, 83 quadrupole couplings of various elements lay typically 10% from the measured ones, and within 25% four times in five, though small ones can be far off."}, "notes": ["The gradients are for atoms at rest. Vzz is the tensor's principal value of largest size. A coupling is the size of eQVzz/h, for the isotope's tabulated quadrupole moment Q (Stone, IAEA, INDC(NDS)-0833, 2021). A site's number counts its element's sites in the structure's order.", "Spin–orbit coupling is left out, which can move the gradients at and beside In. In our tests it moved some heavy elements' by next to nothing, and Bi's in Bi₂Se₃ by over half.", "The gradient at Ni is less sure than the known error says. In our repeats of gradients over 0.3 × 10²¹ V/m² that passed our other checks, our DFT code's and VASP's sizes differed by over a quarter at 17 of 48 sites of Ni and 12 of 44 of Ir, against 4% of all others."], "caution": "Some of these results are doubtful; see the notes after them.", "values": {"sites": {"Sr": {"Vzz_1e21_V_per_m2": 3.54, "asymmetry": 0.0, "isotope": "87Sr", "quadrupole_coupling_size_MHz": 26.1, "highest_NQR_line_MHz": 4.35}, "Ni": {"Vzz_1e21_V_per_m2": -1.12, "asymmetry": 0.0, "isotope": "61Ni", "quadrupole_coupling_size_MHz": 4.39, "highest_NQR_line_MHz": 2.2}, "In1": {"Vzz_1e21_V_per_m2": -0.48, "asymmetry": 0.0, "Vzz_axis": "along c (towards a neighbouring In)", "isotope": "115In", "quadrupole_coupling_size_MHz": 9.05, "highest_NQR_line_MHz": 1.51}, "In2": {"Vzz_1e21_V_per_m2": 9.11, "asymmetry": 0.08, "Vzz_axis": "at right angles to c", "isotope": "115In", "quadrupole_coupling_size_MHz": 170, "highest_NQR_line_MHz": 28.3}}}, "structure": {"cell": {"a": 4.615, "c": 9.351}, "sites": [["Sr", "1a", 0, 0, 0], ["Ni", "1b", 0, 0, 0.5], ["In", "2h", 0.5, 0.5, 0.1481], ["In", "4i", 0, 0.5, 0.3431]], "relaxed_in": "r²SCAN", "starting_structure": "a calculated one from the Alexandria database"}, "ground_state": {"method": "r²SCAN", "program": "our DFT code", "energy_above_hull_meV_per_atom": 25, "magnetic_order": "none"}, "notes_on_the_results": {"notes": ["By Löwdin's projections, In1's p orbital along the axis of Vzz holds 0.73 electrons, and the two across it 0.76 each on average; In2's p orbital along the axis of Vzz holds 0.57 electrons, and the two across it 0.73 each on average. These counts move charge from anions to cations, so they compare only between sites with like neighbours, and to about 0.03 electron. In our tests an imbalance of under 0.2 electron followed the gradient poorly.", "At Sr and Ni, a coarser mesh of k-points may change the gradient by up to a quarter, or by 0.04 × 10²¹ V/m² where it is small."]}, "run_times": {"this_property": ["Our DFT code, r²SCAN single point with electric field gradients (8 atoms, 1,944 k-points): 18 s on 16 vCPUs (AMD EPYC).", "Our DFT code, r²SCAN single point with electric field gradients (8 atoms, 968 k-points): 30 s on 4 vCPUs (AMD EPYC).", "Our DFT code, r²SCAN single point (8 atoms, 432 k-points): 21 s on 4 vCPUs (AMD EPYC).", "Together these used 8.2 vCPU-minutes."]}}